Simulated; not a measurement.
{"formula": "BaHgSnS4", "space_group": "Pnn2", "property": "Bader charges", "method": {"name": "r²SCAN+rVV10, with Bader's analysis of the density", "program": "our DFT code", "known_error": "In our tests on over 100 crystals, our DFT code's and VASP's mean charges of an element differed by 0.01 e in the median, and by about 0.3 e at most, in perchlorates, where our DFT code's match a calculation with all the electrons."}, "notes": ["Sites are numbered by element in the order of the structure's list, and are given only where an element's atoms differ by 0.05 e or more.", "A Bader charge is not an oxidation state: in a salt it's usually smaller, and in an alloy it also counts how the atoms share the space.", "Our own script averages the atoms' charges, and gives any maximum of the density on a bond between two like atoms of a non-metal or metalloid to those atoms.", "The values leave out spin–orbit coupling.", "The remaining notes are on the crystal's structure and ground state.", "The gap in r²SCAN+rVV10 is typically 20 to 30% too narrow, by our tests."], "caution": "The crystal's structure or ground state is in some doubt; see the notes after the results.", "values": {"mean_charges_e": {"Ba": 1.54, "Hg": 0.58, "Sn": 1.59, "S": -0.93}, "charges_of_unlike_sites_e": {"S1": -1.01, "S2": -0.86, "S3": -0.83, "S4": -1.03}, "mean_basin_volumes_Å3": {"Ba": 27.0, "Hg": 24.9, "Sn": 17.6, "S": 30.8}}, "structure": {"cell": {"a": 10.795, "b": 10.88, "c": 6.637}, "sites": [["Ba", "2a", 0, 0, 0.0314], ["Ba", "2b", 0, 0.5, 0], ["Hg", "4c", 0.1754, 0.1971, 0.5523], ["Sn", "4c", 0.2114, 0.7622, 0.5316], ["S", "4c", 0.0495, 0.756, 0.769], ["S", "4c", 0.0964, 0.2567, 0.2299], ["S", "4c", 0.2267, 0.5798, 0.3182], ["S", "4c", 0.2346, 0.9279, 0.3041]], "relaxed_in": "r²SCAN+rVV10", "starting_structure": "a measured one from the Crystallography Open Database"}, "ground_state": {"method": "r²SCAN+rVV10", "program": "our DFT code", "energy_above_hull_meV_per_atom": 3, "magnetic_order": "none"}, "notes_on_the_results": {"notes": ["The remaining notes are on the crystal's structure and ground state.", "The crystal's relaxation moved far from the starting structure."]}, "run_times": {"this_property": ["Our DFT code, r²SCAN+rVV10 single point with Bader charges (28 atoms, 54 k-points): 38 s on 16 vCPUs (AMD EPYC)."]}}